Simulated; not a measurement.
{"formula": "In3SbSe2", "space_group": "I4/mmm", "property": "Mössbauer parameters", "of": {"nucleus": "121Sb"}, "method": {"name": "r²SCAN+rVV10", "program": "dft", "known_error": "In our tests its isomer shifts missed 16 measured ones by 0.5 mm/s on average, and its quadrupole couplings missed 83 measured ones of various elements, three of them Sb's, by 10% in the median."}, "notes": ["The parameters are for atoms at rest. Velocities are for the γ ray of 37.13 keV. The coupling is eQVzz, for the ground level's tabulated quadrupole moment Q of −543 mb (Stone, IAEA, INDC(NDS)-0833, 2021).", "The isomer shift is against InSb, from the density at the nucleus by a straight line that is fitted to the measured shifts of 16 sites. In our tests that line put InSb itself at +0.47 mm/s, and not at zero. How well it ranks similar crystals hasn't been tested.", "Spin–orbit coupling is left out, which can move the gradients at and beside In and Sb. In our tests it moved some heavy elements' by next to nothing, and Bi's in Bi₂Se₃ by over half."], "caution": "Some of these results are doubtful; see the notes after them.", "values": {"sites": {"Sb": {"isomer_shift_mm_per_s": -0.58, "quadrupole_coupling_mm_per_s": -4.89, "Vzz_1e21_V_per_m2": 11.1, "asymmetry": 0, "Vzz_axis": "along c (towards a neighbouring In)"}}}, "structure": {"cell": {"a": 4.192, "c": 17.539}, "sites": [["In", "2a", 0, 0, 0], ["In", "4e", 0, 0, 0.3307], ["Sb", "2b", 0, 0, 0.5], ["Se", "4e", 0, 0, 0.1721]], "relaxed_in": "r²SCAN+rVV10", "starting_structure": "a calculated one from the Alexandria database"}, "ground_state": {"method": "r²SCAN+rVV10", "program": "dft", "energy_above_hull_meV_per_atom": 64, "magnetic_order": "none"}, "notes_on_the_results": {"notes": ["At Sb, a coarser mesh of k-points changes the quadrupole coupling by 0.33 mm/s.", "By Löwdin's projections, Sb's valence shell holds 1.52 s and 3.43 p electrons, of which the p orbital along the axis of Vzz holds 1.10 electrons, and the two across it 1.17 each on average. These counts move charge from anions to cations, so they compare only between sites with like neighbours, and to about 0.03 electron. In our tests an imbalance of under 0.2 electron followed the gradient poorly. In a few test crystals an s electron was worth about −19 mm/s of shift, and a p electron +1."]}, "run_times": {"this_property": ["r²SCAN+rVV10 single point with electric field gradients (6 atoms, 2,700 k-points): 11 s on 16 vCPUs (AMD EPYC).", "r²SCAN+rVV10 single point with electric field gradients (6 atoms, 1,125 k-points): 18 s on 4 vCPUs (AMD EPYC).", "r²SCAN+rVV10 single point (6 atoms, 576 k-points): 20 s on 4 vCPUs (AMD EPYC).", "Together these used 5.5 vCPU-minutes."]}}